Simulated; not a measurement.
{"formula": "Ba2MnInS5", "space_group": "Cmc2_1", "property": "phonon spectrum", "method": {"name": "harmonic phonons by finite displacements in r²SCAN+rVV10", "program": "Our DFT code for the forces and phonopy 4.13 for the dynamical matrices, with our own scripts for the force constants, their interpolation and the sums", "known_error": "In our tests of r²SCAN, 11 of 136 crystals with a measured structure had an imaginary mode, and in 7 crystals whose lowest mode was at 20i to 73i cm⁻¹, VASP's lay within 9 cm⁻¹ of it. Those tests had phonopy's usual interpolation, and not this one, which hasn't been tested against measurement. It's least sure for the softest sound waves, which it can make too stiff or too soft, above all in layers, chains or molecules."}, "notes": ["The force constants are from frozen waves at 8 distinct wavevectors, on a superlattice that is at least 8 Å across.", "Its magnetic state has less symmetry than its space group, as has any distortion that comes with it, which can split modes, and where it makes two kinds of one named point, the softer is listed.", "The LO–TO splitting is from Born charges and ε∞ found by perturbation theory in our DFT code with PBEsol+U, on the crystal as relaxed in PBEsol+U, with a U of 3.9 eV on Mn, so the longitudinal modes and the highest frequency are less sure than the rest.", "The optical frequencies at Γ are without the shift of the longitudinal modes.", "The zone's boundary is listed only where a wave doubles the cell.", "A negative frequency is an imaginary one.", "Wavevectors q are in the reciprocal axes of the conventional cell. After ≡ comes the shortest equivalent one.", "The remaining notes are on the crystal's structure and ground state.", "Without a U, the gap in r²SCAN+rVV10 of a compound with moments on an open d shell can be several times too narrow.", "r²SCAN+rVV10 can choose the wrong magnetic order, or give one to a crystal that really has none."], "caution": "Some of these results are doubtful; see the notes after them.", "values": {"has_imaginary_modes": true, "most_imaginary_frequency_cm-1": -15, "most_imaginary_at": "q = (1/2, 1/2, 0)", "highest_frequency_cm-1": 363, "optical_frequencies_at_gamma_cm-1": [39, 42, 44, 56, 59, 61, 67, 69, 72, 76, 79, 82, 83, 86, 88, 88, 96, 96, 101, 117, 121, 121, 124, 125, 133, 174, 178, 184, 185, 187, 188, 191, 196, 208, 208, 211, 213, 229, 230, 241, 252, 255, 276, 291, 291, 299, 299, 331, 331, 356, 360], "highest_longitudinal_frequency_at_gamma_cm-1": 361, "frequencies_at_zone_boundary_cm-1": {"q = (1/2, 1/2, 0)": [-15, 15, 42, 44, 63, 66, 68, 69, 71, 71, 72, 73, 78, 80, 87, 89, 102, 105, 107, 114, 119, 125, 127, 129, 132, 137, 147, 150, 181, 184, 188, 189, 209, 210, 212, 214, 218, 221, 224, 226, 246, 247, 260, 263, 272, 275, 284, 286, 295, 296, 312, 329, 357, 363], "q = (1/2, 1/2, 1/2)": [6, 6, 44, 44, 64, 64, 67, 67, 72, 72, 74, 74, 80, 80, 88, 88, 100, 100, 107, 107, 127, 127, 130, 130, 135, 135, 148, 148, 182, 182, 188, 188, 209, 209, 213, 213, 220, 220, 225, 225, 247, 247, 262, 262, 274, 274, 285, 285, 295, 295, 319, 319, 361, 361], "q = (1, 0, 0) ≡ (0, 1, 0)": [18, 35, 38, 43, 44, 48, 53, 56, 58, 62, 65, 69, 72, 76, 81, 82, 86, 90, 91, 95, 96, 96, 116, 121, 125, 128, 134, 137, 170, 182, 182, 188, 189, 190, 190, 202, 204, 208, 211, 214, 232, 235, 247, 253, 259, 271, 294, 297, 301, 314, 330, 331, 356, 360], "q = (0, 0, 1/2)": [20, 20, 33, 33, 43, 43, 58, 58, 64, 64, 67, 67, 76, 76, 86, 86, 86, 86, 95, 95, 102, 102, 115, 115, 121, 121, 132, 132, 176, 176, 185, 185, 191, 191, 194, 194, 209, 209, 212, 212, 234, 234, 247, 247, 271, 271, 291, 291, 300, 300, 331, 331, 359, 359], "q = (1, 0, 1/2) ≡ (0, 1, 1/2)": [26, 26, 43, 43, 51, 51, 52, 52, 61, 61, 69, 69, 75, 75, 81, 81, 84, 84, 95, 95, 95, 95, 114, 114, 123, 123, 137, 137, 176, 176, 188, 188, 190, 190, 195, 195, 207, 207, 213, 213, 233, 233, 250, 250, 266, 266, 295, 295, 303, 303, 331, 331, 359, 359]}, "dispersion_cm-1": {"(ζ, 0, 0)": {"ζ = 0": [0, 0, 0, 39, 42, 44, 56, 59, 61, 67, 72, 72, 76, 79, 82, 83, 88, 88, 88, 96, 98, 101, 117, 121, 121, 124, 133, 137, 174, 178, 185, 185, 187, 188, 191, 208, 208, 210, 213, 229, 230, 241, 246, 252, 255, 276, 291, 291, 299, 299, 331, 346, 356, 360], "ζ = 1/2*": [-11, 17, 43, 43, 62, 65, 68, 68, 71, 72, 72, 74, 79, 80, 86, 89, 101, 106, 107, 113, 119, 126, 127, 130, 133, 136, 147, 150, 182, 183, 188, 189, 208, 210, 213, 214, 218, 220, 225, 226, 246, 247, 260, 263, 272, 275, 285, 286, 295, 295, 312, 330, 357, 363], "ζ = 7/12*": [-20, 11, 40, 43, 61, 65, 66, 69, 70, 73, 75, 76, 77, 79, 86, 92, 99, 107, 108, 114, 118, 122, 126, 129, 134, 135, 146, 152, 181, 182, 188, 189, 207, 208, 214, 214, 217, 220, 224, 226, 245, 246, 261, 263, 271, 277, 279, 282, 292, 293, 318, 332, 357, 363], "ζ = 1": [18, 35, 38, 43, 44, 48, 53, 56, 58, 62, 65, 69, 72, 76, 81, 82, 86, 90, 91, 95, 96, 96, 116, 121, 125, 128, 134, 137, 170, 182, 182, 188, 189, 190, 190, 202, 204, 208, 211, 214, 232, 235, 247, 253, 259, 271, 294, 297, 301, 314, 330, 331, 356, 360]}, "(0, ζ, 0)": {"ζ = 0": [0, 0, 0, 39, 42, 44, 56, 59, 61, 68, 69, 72, 76, 82, 83, 87, 87, 88, 88, 95, 96, 103, 117, 121, 121, 125, 133, 141, 174, 178, 184, 185, 188, 190, 191, 196, 208, 211, 213, 216, 229, 239, 241, 252, 255, 276, 291, 299, 299, 309, 331, 331, 356, 361], "ζ = 1/2*": [12, 24, 30, 37, 44, 46, 54, 57, 62, 63, 66, 71, 76, 79, 83, 84, 85, 88, 91, 95, 96, 101, 118, 119, 124, 125, 134, 140, 171, 180, 183, 185, 188, 191, 194, 196, 205, 211, 213, 213, 230, 237, 244, 254, 256, 273, 294, 298, 299, 312, 331, 331, 356, 360], "ζ = 1": [18, 35, 38, 43, 44, 48, 53, 56, 58, 62, 65, 69, 72, 76, 81, 82, 86, 90, 91, 95, 96, 96, 116, 121, 125, 128, 134, 137, 170, 182, 182, 188, 189, 190, 190, 202, 204, 208, 211, 214, 232, 235, 247, 253, 259, 271, 294, 297, 301, 314, 330, 331, 356, 360]}, "(0, 0, ζ)": {"ζ = 0": [0, 0, 0, 40, 44, 44, 56, 61, 62, 67, 69, 72, 76, 79, 82, 83, 87, 88, 88, 95, 96, 101, 117, 121, 121, 124, 125, 133, 175, 178, 184, 187, 188, 191, 196, 202, 208, 208, 211, 213, 230, 241, 242, 255, 275, 276, 291, 292, 299, 299, 331, 331, 357, 360], "ζ = 1/4*": [10, 17, 21, 34, 48, 49, 52, 58, 62, 65, 68, 72, 77, 79, 81, 83, 87, 89, 95, 96, 96, 100, 118, 118, 118, 124, 129, 133, 175, 177, 184, 187, 188, 192, 195, 198, 208, 209, 211, 213, 231, 240, 243, 253, 271, 274, 291, 292, 299, 300, 331, 331, 358, 360], "ζ = 1/2": [20, 20, 33, 33, 43, 43, 58, 58, 64, 64, 67, 67, 76, 76, 86, 86, 86, 86, 95, 95, 102, 102, 115, 115, 121, 121, 132, 132, 176, 176, 185, 185, 191, 191, 194, 194, 209, 209, 212, 212, 234, 234, 247, 247, 271, 271, 291, 291, 300, 300, 331, 331, 359, 359]}}, "density_of_states": {"bin_width_cm-1": 20, "percent_of_modes": [1, 3, 7, 12, 10, 7, 8, 3, 3, 7, 9, 6, 4, 5, 6, 1, 3, 3, 1], "percent_imaginary": 0.3}, "mean_frequency_cm-1": null, "zero_point_energy_meV_per_atom": null, "vibrational_entropy_J_per_K_mol_atoms": null, "isochoric_heat_capacity_J_per_K_mol_atoms": null}, "structure": {"cell": {"a": 4.128, "b": 17.627, "c": 12.388}, "sites": [["Ba", "4a", 0, 0.1237, 0], ["Ba", "4a", 0, 0.1251, 0.3666], ["Mn", "4a", 0, 0.4375, 0.2475], ["In", "4a", 0, 0.2061, 0.6683], ["S", "4a", 0, 0.039, 0.6703], ["S", "4a", 0, 0.3063, 0.036], ["S", "4a", 0, 0.3115, 0.3165], ["S", "4a", 0, 0.3466, 0.6825], ["S", "4a", 0, 0.4953, 0.4066]], "relaxed_in": "r²SCAN+rVV10", "starting_structure": "a calculated one from the Alexandria database"}, "ground_state": {"method": "r²SCAN+rVV10", "program": "our DFT code", "energy_above_hull_meV_per_atom": 83, "magnetic_order": "antiferromagnetic"}, "notes_on_the_results": {"notes": ["For the interpolation, each force constant, apart from the dipoles' part, which is summed by Ewald's method, is shared among its pair's periodic images, with weights that fall as the seventh power of their distance, and the shares are then adjusted to meet Born and Huang's conditions of rotational invariance and zero stress. That leaves the modes at the superlattice's own wavevectors as they were calculated.", "There are imaginary modes at 2 of the 8 wavevectors that were calculated. The lowest calculated mode is 15i cm⁻¹ at q = (1/2, 1/2, 0). It has 47% of its kinetic energy on S, 31% on In and 16% on Ba. S moves furthest. So the crystal would probably distort at 0 K, unless zero-point motion prevents it. Heat can make such a structure stable, which harmonic phonons can't show.", "The sums over the modes don't count as values, since they need every mode to be real. With every imaginary mode, which is 0.3% of all, taken as a real one of the same size, the sums over the zone give a mean frequency of 164 cm⁻¹, a zero-point energy of 30.6 meV per atom, and at 298 K an entropy of 36.7 and a heat capacity of 23.3 J/(K·mol of atoms). The lowest gap in the spectrum runs from 346 to 356 cm⁻¹.", "The forces are those of its calculated antiferromagnetic order at 0 K.", "The dispersion's lines are in the reciprocal axes of the conventional cell, and run from Γ up to the wave that doubles the primitive cell. A point with * is interpolated, which is least sure for the lowest branches, and can make a real mode imaginary, or an imaginary one real. At ζ = 0 the longitudinal modes have their shift for that direction. On a superlattice under 10 Å across, a low mode with * can be off by half or more, as one was in our test of HfVGe. A mode with * that lies below the lowest calculated one may be the interpolation's own error. The moments make some equivalent directions unlike. Each line is only one of those, and its indices don't say which."]}, "run_times": {"this_property": ["Our DFT code, r²SCAN+rVV10 single point, 244 runs (spin-polarised): from 40 s (36 atoms, 64 k-points) to 3.5 min (72 atoms, 32 k-points) on 16 vCPUs, summing to 7.5 h.", "Our DFT code, PBEsol+U single point, 2 runs (36 atoms, 12 k-points, spin-polarised): 32 to 43 s each on 4 vCPUs (Intel Xeon).", "Our DFT code, PBEsol+U single point, 2 runs (36 atoms, spin-polarised): 31 s (48 k-points) and 35 s (64 k-points) on 16 vCPUs (AMD EPYC).", "Our DFT code, PBEsol+U search for the lowest filling of the orbitals (36 atoms, 4 k-points, spin-polarised, light settings): 33 s on 4 vCPUs (Intel Xeon).", "Our DFT code, PBEsol+U relaxation, 2 runs (36 atoms, 24 k-points, spin-polarised): 24 s (2 steps) and 70 s (12 steps) on 16 vCPUs (AMD EPYC).", "Our DFT code, PBEsol+U single point with band energies, 2 runs (36 atoms, 48 k-points, spin-polarised): 62 s (bands at 25 k-points) and 2.7 min (bands at 87 k-points) on 16 vCPUs (AMD EPYC).", "Our DFT code, PBEsol+U DFPT permittivity and Born charges with their ground state (36 atoms, 48 k-points, further k-points of its own for the field's response, spin-polarised): 5.1 min on 16 vCPUs (AMD EPYC).", "phonopy, phonon spectrum and thermal properties from given force constants (18 atoms): 6 s on 4 vCPUs (AMD EPYC).", "phonopy, phonon spectrum and thermal properties from given force constants (18 atoms): 42 s on 1 vCPU (Intel Xeon).", "phonopy, phonon density of states from given force constants (18 atoms): 10 s on 1 vCPU (Intel Xeon).", "phonopy, phonon dispersion from given force constants (18 atoms): 1 s on 1 vCPU (Intel Xeon).", "Together these used 123 vCPU-hours."]}}